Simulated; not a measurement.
{"formula": "Cs3La3HfS8", "space_group": "R-3m", "property": "spin–orbit splittings at the band edges", "method": {"name": "r²SCAN with spin–orbit coupling", "program": "dft", "known_error": "In our tests on 11 semiconductors with no atom heavier than tellurium, r²SCAN's split-off energies were typically 5% under the measured ones (in Carrier and Wei, arXiv:cond-mat/0403409), while its gaps are usually too narrow, and its spin splittings have had only one test against measurement (Sakano et al., arXiv:1205.3005)."}, "notes": ["The bands, and so the gap, were made self-consistent with spin–orbit coupling, with no atom moved.", "The crystal has an inversion, which with time reversal keeps every level twofold, so no band's spins are split.", "The remaining notes are on the crystal's structure and ground state.", "The gap in r²SCAN+rVV10 is typically 20 to 30% too narrow, by our tests."], "values": {"r²SCAN_gap_without_the_coupling_eV": 2.46, "r²SCAN_gap_with_the_coupling_eV": 2.42, "valence_top_at": "Γ", "conduction_bottom_at": "Γ", "valence_spin_splitting_meV": 0, "valence_spin_splitting_coefficient_α_eV_Å": 0, "conduction_spin_splitting_meV": 0, "conduction_spin_splitting_coefficient_α_eV_Å": 0}, "structure": {"cell": {"a": 8.32, "c": 24.444}, "sites": [["Cs", "9d", 0.5, 0, 0.5], ["La", "9e", 0.5, 0, 0], ["Hf", "3a", 0, 0, 0], ["S", "6c", 0, 0, 0.2699], ["S", "18h", 0.1501, 0.8499, 0.0586]], "relaxed_in": "r²SCAN+rVV10", "starting_structure": "a calculated one from the Alexandria database"}, "ground_state": {"method": "r²SCAN+rVV10", "program": "dft", "energy_above_hull_meV_per_atom": 40, "magnetic_order": "none"}, "notes_on_the_results": {"notes": ["Without the coupling, neither edge is a threefold level that lies clear of the other bands, so no split-off energy is given."]}, "run_times": {"this_property": ["r²SCAN single point, 2 runs (15 atoms): 13 s (25 k-points) and 25 s (108 k-points) on 4 vCPUs (Intel Xeon).", "r²SCAN single point with band energies (15 atoms, 25 k-points, bands at 28 k-points): 5 s on 16 vCPUs (AMD EPYC).", "r²SCAN single point with band energies (15 atoms, 25 k-points, bands at 3 k-points): 20 s on 4 vCPUs (Intel Xeon).", "r²SCAN+SOC single point with band energies (15 atoms, 25 k-points, with a search for the band edges over many further k-points): 25 s on 16 vCPUs (Intel Xeon).", "Together these used 12 vCPU-minutes."]}}